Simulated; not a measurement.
{"formula": "Ca3Rh2Ge3O12", "space_group": "Ia-3d", "property": "lattice thermal conductivity", "of": {"temperature_K": 300}, "method": {"name": "the phonons' Boltzmann equation with three-phonon, four-phonon and isotope scattering, and wave-like tunnelling between branches, on forces from r²SCAN", "program": "The DFT code, phono3py 4.13 and FourPhonon 1.3, with our own scripts for the force constants and the isotopes' scattering", "known_error": "In our test of r²SCAN near 300 K on 44 crystals that are bonded in three dimensions, it lay typically 13% above single crystals' measured values and 50% above polycrystals', and one in ten was off by a factor of 2. Our tests used an earlier version of our scripts."}, "notes": ["The crystal is taken as perfectly ordered, and any mixing of its elements on one kind of site, as in a solid solution, would usually lower the conductivity, and greatly if their masses differ widely.", "The conductivity is a mean over directions, for the perfect lattice as it is at 0 K, whether or not that survives to this temperature.", "The force constants were fitted to the forces in 18 randomly displaced supercells, with Born charges found by perturbation theory with r²SCAN.", "The strongest bonds set the cubic forces' share, which says little of a loosely held atom.", "The carriers' medians are weighted by the heat that each mode carries, and that of the free path needn't be the product of the other two. These medians follow whichever modes still carry the heat, so more scattering can raise them.", "Branches are counted from the lowest at each wavevector.", "The phonons' mesh has 125 wavevectors, and a listed mode's share of the heat is that of all its equivalent wavevectors together. The modes nearest Γ also stand for the longer waves that the mesh misses, so their shares, and those of the lowest frequencies, depend on the mesh.", "Tunnelling between branches is in the conductivity, and is left out of the shares of the heat and of the medians.", "Wavevectors q are in the reciprocal axes of the conventional cell.", "The remaining notes are on the crystal's structure and ground state.", "In our tests on compounds of Rh, Ir, Pd, Pt or Au with oxygen or a halogen, the gap in r²SCAN was typically 30 to 50% narrower than HSE06's, which may itself be too wide."], "structure": {"cell": {"a": 12.36}, "sites": [["Ca", "24c", 0.125, 0, 0.25], ["Rh", "16a", 0, 0, 0], ["Ge", "24d", 0.375, 0, 0.25], ["O", "96h", 0.0338, 0.0532, 0.6536]], "relaxed_in": "r²SCAN", "starting_structure": "a calculated one from the Materials Project"}, "values": {"conductivity_W_per_m_K": 8.5, "isotopically_pure_conductivity_W_per_m_K": 8.5, "conductivity_in_100_nm_grains_W_per_m_K": 5.2, "frequency_below_which_heat_is_carried_in_100_nm_grains_cm-1": {"50%": 87, "90%": 204}, "percent_of_heat_by_the_lowest_three_branches_in_100_nm_grains": 49, "lattice_thermal_diffusivity_mm2_per_s": 3.3, "isochoric_heat_capacity_MJ_per_m3_K": 2.61, "heat_carriers": {"median_free_path_nm": 68, "median_speed_km_per_s": 3.4, "median_lifetime_ps": 16, "percent_of_heat_capacity_that_carries_half_the_heat": 0.61}, "frequency_below_which_heat_is_carried_cm-1": {"50%": 59, "90%": 148}, "percent_of_heat_by_frequency_cm-1": {"0 to 50": 31, "50 to 75": 27, "75 to 100": 17, "100 to 125": 10, "125 to 150": 5, "150 to 175": 2, "175 to 200": 2, "200 to 225": 1, "over 225": 5}, "percent_of_heat_by_branch": {"1": 22, "2": 22, "3": 23, "4": 3, "5": 4, "6": 2, "7 to 240": 24}, "modes_that_carry_the_most_heat": [{"branch": 3, "at": "q = (1/5, 1/5, 0)", "equivalent_wavevectors": 12, "frequency_cm-1": 51, "speed_km_per_s": 6.6, "lifetime_ps": 28, "percent_of_heat": 12.3}, {"branch": 2, "at": "q = (1/5, 1/5, 0)", "equivalent_wavevectors": 12, "frequency_cm-1": 30, "speed_km_per_s": 3.9, "lifetime_ps": 60, "percent_of_heat": 9.2}, {"branch": 1, "at": "q = (1/5, 1/5, 0)", "equivalent_wavevectors": 12, "frequency_cm-1": 26, "speed_km_per_s": 3.4, "lifetime_ps": 66, "percent_of_heat": 7.9}, {"branch": 3, "at": "q = (2/5, 1/5, 1/5)", "equivalent_wavevectors": 24, "frequency_cm-1": 86, "speed_km_per_s": 5.9, "lifetime_ps": 12, "percent_of_heat": 6.1}, {"branch": 1, "at": "q = (2/5, 1/5, 1/5)", "equivalent_wavevectors": 24, "frequency_cm-1": 47, "speed_km_per_s": 3.6, "lifetime_ps": 28, "percent_of_heat": 5.5}, {"branch": 2, "at": "q = (2/5, 1/5, 1/5)", "equivalent_wavevectors": 24, "frequency_cm-1": 49, "speed_km_per_s": 3.7, "lifetime_ps": 25, "percent_of_heat": 5.1}, {"branch": 1, "at": "q = (3/5, 1/5, 0)", "equivalent_wavevectors": 24, "frequency_cm-1": 58, "speed_km_per_s": 3.4, "lifetime_ps": 19, "percent_of_heat": 2.9}, {"branch": 2, "at": "q = (3/5, 1/5, 0)", "equivalent_wavevectors": 24, "frequency_cm-1": 60, "speed_km_per_s": 3.5, "lifetime_ps": 16, "percent_of_heat": 2.7}], "heat_capacity_weighted_anharmonic_linewidth_percent_of_frequency": 1.1, "cubic_forces_at_classical_thermal_displacements_percent_of_harmonic": 15, "four_phonon_percent_of_heat_carrying_phonons_scattering": 3, "tunnelling_percent_of_conductivity": 12}, "ground_state": {"method": "r²SCAN", "program": "dft", "energy_above_hull_meV_per_atom": 0, "magnetic_order": "none"}, "notes_on_the_results": {"notes": ["The isotopes' scattering is by Tamura's formula, with each atom's density of modes from our own sum over 4,166 wavevectors, in place of phono3py's widths.", "The conductivity may not be converged, since the mesh of phonons has only 125 wavevectors.", "The conductivity would be 3% higher without four-phonon scattering, and 1% higher in the relaxation-time approximation.", "Our own correction for the longest sound waves, which phono3py's mesh samples poorly, gives 15% of the conductivity.", "The grains' walls are taken to scatter every phonon. The conductivity in grains includes 1.1 W/(m K) of tunnelling, which was calculated again with the walls' scattering added to the modes' widths.", "Tunnelling isn't calculated again for the mean values without four-phonon scattering and with one isotope of each element, but is held at 1.1 W/(m K).", "By the fitted force constants, the lowest optical mode at Γ is 107 cm⁻¹, with 29% of its kinetic energy on Ge, 27% on Rh, 26% on O and 18% on Ca; and the lowest mode of the waves that double the cell, at N, is 64 cm⁻¹, moving the atoms mostly across the wavevector, with 31% of its kinetic energy on Ge, 26% on Rh, 26% on O and 17% on Ca. A mode can be low because its atoms are heavy, so these shares needn't show which atom is held most loosely.", "A separate calculation of its harmonic spectrum, by frozen waves, found no imaginary mode at its own wavevectors."]}, "run_times": {"this_property": ["Drawing of randomly displaced supercells: 5 s on 4 vCPUs (AMD EPYC).", "r²SCAN single point, 22 runs: from 29 s (320 atoms, 1 k-point) to 1.9 min (400 atoms, 2 k-points) on 16 vCPUs, summing to 23 min.", "r²SCAN DFPT permittivity and Born charges with their ground state (80 atoms, 3×3×3 k-mesh, further k-points of its own for the field's response): 1.7 min on 16 vCPUs (Intel Xeon).", "phono3py and FourPhonon, phonon Boltzmann transport with three-phonon scattering and randomly sampled four-phonon processes, after a fit of force constants to given forces (80 atoms, 125 three-phonon q-points): 14 min on 60 vCPUs (AMD EPYC).", "Together these used 21 vCPU-hours."]}}